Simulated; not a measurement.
{"material": "amorphous SiO₂/largely crystalline HfO₂ with an oxide layer of 75% Ga and 25% C", "family": "dipole layers between amorphous silica and largely crystalline hafnia", "design": {"dopant": "C", "codopant": "Ga", "share": 75}, "added_cations_1e14_per_cm2": {"C": 1.81, "Ga": 5.44}, "method": "Learned potentials made this structure. NEP89 quenched the two films, and PET-MAD relaxed them, and then, with every mass set to 25 u, melted the middle of the stack at 5000 K, held it at 3200 K for 4.5 ps, cooled it to 1400 K in 9 ps and then to 100 K, and relaxed it. r²SCAN at 500 eV (PAW, Γ point, dipole correction) then relaxed it for up to 12 steps, towards 0.12 eV/Å. Atoms tagged 0 stayed where the potentials put them, and those tagged 2 moved as one body. The undoped stacks' and crystalline oxides' values were calculated beforehand in the DFT code, with the same PAW files. A threshold shift is the vacuum step of a blank, which is the same stack with a layer of HfO₂, less this stack's. In trials with C alone, no chain of bonds joined the silica to the hafnia in 12 of 16 cells. The shift of such a cell is that of two separate faces with the oxide between them, and not of a bonded gate stack. About half of the carbon was free CO₂.", "check_against_measurements": "This method missed its check: for six elements, differences between mean shifts were 0.32 V off, where 0.25 was allowed and predicting no change gives 0.44. That supports a large change's direction, and not its size. The other quantities are unchecked. No measured shift was compared for C. No measured shift was compared for Ga.", "limits": "There is no silicon channel, gate metal or fixed charge, and the layer was put at the interface by hand. The potentials have no explicit long-range electrostatics. PET-MAD's energies favour large dipoles more than r²SCAN's do, so it probably exaggerates differences between layers. The slab's free faces can set its gap. The melt's height is fixed by an assumed volume for each oxide, which the added thickness mostly repeats.", "note": "This is one small glass. Its step scatters from glass to glass by 0.6 to 1.2 V, depending on the layer, so only the mean of many is a prediction. A state's shares are as the DFT code divides it among the atoms, and another division would give other shares.", "zero_of_the_shifts": "The blank only adds HfO₂ to HfO₂, which should shift nothing, yet its vacuum step lies 0.26 ± 0.05 V from that of the stack with no layer, for an unknown cause. So the zero of these shifts is unsure by about that much, and those from the blank were mostly more negative than the measured ones.", "threshold_shift_of_all_cells_V": {"mean": 0.051, "standard_error": 0.082, "cells": 126, "mean_from_the_stack_with_no_layer": 0.314}, "r2SCAN": {"vacuum_step_hafnia_less_silica_eV": -1.678, "slab_gap_eV": 4.166, "highest_filled_state_shares": {"Si": 0.0, "O": 0.93, "Hf": 0.05, "Ga": 0.02, "C": 0.0}, "lowest_empty_state_shares": {"Si": 0.01, "O": 0.45, "Hf": 0.46, "Ga": 0.08, "C": 0.0}, "threshold_shift_V": -0.464, "largest_force_left_eV_per_angstrom": 0.068, "dopants": {"C": {"effective_coordination_number": 2.79, "oxygen_bond_angstrom": 1.268, "share_of_its_oxygens_on_Si": 0.17, "share_of_its_oxygens_on_Hf": 0.67}, "Ga": {"effective_coordination_number": 3.81, "oxygen_bond_angstrom": 1.842, "share_of_its_oxygens_on_Si": 0.35, "share_of_its_oxygens_on_Hf": 0.65}}, "Si_O_Si_bridges": 42, "oxygens_on_one_Si": 12, "O_O_bonds": 0}, "structure_from_the_learned_potentials": {"cell_angstrom": [10.5, 10.5, 29.0], "elements": "Si Si O O O Si O Si Si O O Si O O Si O O O O O O Si O O Si Si Si Si O O O Si O O O O Si O Si O O O O O Si O O O Si O O Si O Si O O Si O O O Si O Si O O O O O Si O Si O Hf O Hf O O O O O O O O O Hf Hf Hf Hf O O O O O O O Hf Hf Hf O O O O O Hf Hf O O O O Hf O Hf O O O Hf O Hf Hf O Hf O O Hf O O O O Hf Hf Hf O Hf O O O O O Hf O Hf O O O O Ga O O O O O C O Ga O Ga Ga O C O O O O Ga Ga", "tags": "110100111011100001001011010000100110001000000011011111000101111100111011111111111121212121222112112221222221222212122122121212212121112121111222111111111111111111111", "positions_angstrom": [[9.391, 5.976, 11.394], [5.86, 7.615, 9.477], [6.332, 1.3, 5.155], [4.339, 9.206, 12.648], [5.314, 8.679, 8.362], [4.929, 1.329, 6.009], [3.99, 7.508, 14.864], [7.805, 3.794, 10.524], [0.632, 5.566, 13.715], [9.841, 3.925, 6.882], [6.356, 3.258, 10.911], [8.55, 8.563, 15.178], [10.434, 5.008, 10.591], [1.359, 10.039, 5.402], [8.41, 9.022, 7.349], [3.289, 8.158, 5.582], [5.456, 6.79, 6.378], [7.952, 5.24, 11.271], [3.045, 9.826, 7.595], [9.927, 9.384, 6.92], [4.64, 6.653, 9.881], [8.284, 3.799, 7.344], [1.129, 2.754, 11.462], [9.246, 9.018, 13.791], [10.483, 0.13, 6.047], [8.745, 10.353, 12.964], [7.74, 1.018, 5.929], [6.879, 6.454, 7.073], [4.402, 2.863, 6.089], [0.426, 1.409, 6.917], [9.083, 2.832, 10.902], [3.821, 6.833, 6.361], [3.861, 0.31, 5.318], [2.632, 9.846, 14.399], [5.199, 9.814, 15.028], [8.003, 7.577, 6.744], [0.567, 2.962, 7.308], [3.082, 6.84, 7.839], [0.07, 3.374, 10.436], [7.867, 2.301, 6.916], [8.279, 9.181, 8.941], [9.19, 0.723, 5.176], [6.716, 6.516, 8.692], [3.444, 5.372, 5.735], [4.472, 10.071, 8.368], [1.948, 3.514, 6.734], [7.714, 9.86, 15.744], [4.106, 10.048, 10.0], [2.856, 9.693, 5.964], [7.559, 7.285, 15.106], [2.829, 7.789, 11.276], [3.538, 5.836, 9.009], [6.71, 8.262, 10.694], [6.582, 0.098, 14.801], [8.104, 3.951, 8.936], [0.556, 2.949, 8.926], [3.469, 4.04, 6.684], [9.563, 1.15, 13.525], [7.447, 10.14, 6.711], [9.684, 8.277, 16.326], [4.091, 8.983, 14.23], [2.142, 10.367, 11.595], [2.949, 6.166, 11.613], [4.319, 5.427, 12.106], [3.98, 4.497, 8.189], [5.157, 0.792, 7.542], [2.527, 5.434, 10.182], [8.793, 9.956, 11.39], [3.359, 9.333, 11.328], [7.414, 4.981, 6.648], [8.292, 8.709, 10.486], [9.276, 7.449, 10.722], [7.605, 6.411, 19.828], [1.015, 6.353, 15.077], [9.301, 8.812, 18.372], [9.191, 5.347, 16.63], [7.197, 2.376, 18.071], [3.589, 7.758, 17.93], [9.589, 5.301, 19.892], [2.706, 5.38, 19.505], [5.379, 6.059, 17.608], [9.404, 2.476, 20.026], [2.388, 9.593, 23.836], [7.656, 4.822, 18.516], [2.386, 2.908, 22.311], [2.321, 3.718, 18.253], [5.886, 8.157, 22.316], [7.312, 6.01, 16.604], [4.136, 6.754, 21.83], [5.855, 2.758, 20.224], [9.388, 9.589, 23.841], [7.636, 9.276, 22.024], [2.386, 1.532, 23.783], [8.294, 10.364, 18.767], [3.393, 4.12, 14.508], [4.138, 0.243, 23.408], [5.8, 3.925, 18.474], [9.514, 3.902, 18.334], [2.387, 6.783, 23.786], [0.636, 9.276, 22.021], [0.639, 6.755, 21.83], [1.159, 0.639, 15.392], [0.636, 4.026, 22.018], [5.886, 2.909, 22.311], [7.638, 0.242, 23.409], [2.384, 4.341, 23.837], [7.635, 6.756, 21.83], [0.712, 5.042, 18.005], [4.135, 1.505, 21.827], [7.637, 5.492, 23.41], [0.639, 1.504, 21.825], [9.387, 2.908, 22.31], [0.708, 7.568, 18.134], [5.888, 4.337, 23.84], [9.352, 7.872, 20.169], [4.136, 5.492, 23.412], [7.638, 1.504, 21.826], [0.042, 2.278, 14.839], [0.637, 5.492, 23.408], [9.387, 6.779, 23.784], [0.733, 1.357, 19.741], [4.137, 4.027, 22.023], [2.385, 7.92, 20.197], [9.387, 8.158, 22.315], [0.403, 10.061, 18.838], [4.14, 9.279, 22.019], [9.387, 1.528, 23.779], [2.047, 3.198, 16.087], [2.388, 8.159, 22.314], [2.221, 9.154, 18.549], [0.638, 0.243, 23.407], [4.043, 2.218, 12.008], [4.355, 6.781, 19.652], [5.977, 7.832, 20.201], [5.886, 9.586, 23.845], [4.117, 2.763, 18.289], [9.387, 4.339, 23.838], [0.655, 2.509, 18.136], [7.234, 1.175, 19.715], [2.687, 0.345, 19.482], [0.856, 6.313, 19.748], [5.888, 1.527, 23.778], [7.637, 4.027, 22.021], [5.884, 6.778, 23.786], [9.21, 2.674, 16.226], [0.119, 6.519, 16.599], [6.462, 4.198, 16.293], [1.843, 5.828, 12.705], [2.248, 2.748, 20.163], [7.802, 7.405, 18.075], [3.17, 4.988, 16.602], [2.054, 10.26, 15.483], [9.802, 6.129, 12.957], [4.014, 6.693, 16.469], [5.721, 5.32, 19.979], [2.457, 1.618, 11.604], [4.188, 1.443, 19.832], [6.369, 1.619, 15.185], [2.889, 4.078, 15.59], [7.153, 0.004, 13.286], [5.552, 0.248, 19.591], [0.346, 3.987, 14.006], [2.399, 9.773, 16.595], [4.858, 3.763, 11.757], [7.375, 2.611, 16.219]]}, "structure_after_r2SCAN": {"cell_angstrom": [10.5, 10.5, 29.0], "elements": "Si Si O O O Si O Si Si O O Si O O Si O O O O O O Si O O Si Si Si Si O O O Si O O O O Si O Si O O O O O Si O O O Si O O Si O Si O O Si O O O Si O Si O O O O O Si O Si O Hf O Hf O O O O O O O O O Hf Hf Hf Hf O O O O O O O Hf Hf Hf O O O O O Hf Hf O O O O Hf O Hf O O O Hf O Hf Hf O Hf O O Hf O O O O Hf Hf Hf O Hf O O O O O Hf O Hf O O O O Ga O O O O O C O Ga O Ga Ga O C O O O O Ga Ga", "tags": "110100111011100001001011010000100110001000000011011111000101111100111011111111111121212121222112112221222221222212122122121212212121112121111222111111111111111111111", "positions_angstrom": [[9.341, 6.034, 11.361], [5.848, 7.606, 9.473], [6.332, 1.3, 5.155], [4.256, 9.339, 12.636], [5.314, 8.679, 8.362], [4.929, 1.329, 6.009], [3.796, 7.696, 14.839], [7.77, 3.822, 10.516], [0.55, 5.721, 13.685], [9.841, 3.925, 6.882], [6.306, 3.312, 10.9], [8.365, 8.757, 15.145], [10.391, 5.052, 10.578], [1.359, 10.039, 5.402], [8.41, 9.022, 7.349], [3.289, 8.158, 5.582], [5.456, 6.79, 6.378], [7.915, 5.271, 11.257], [3.045, 9.826, 7.595], [9.927, 9.384, 6.92], [4.645, 6.626, 9.88], [8.284, 3.799, 7.344], [1.092, 2.815, 11.471], [9.084, 9.194, 13.771], [10.483, 0.13, 6.047], [8.596, 10.518, 12.925], [7.74, 1.018, 5.929], [6.879, 6.454, 7.073], [4.402, 2.863, 6.089], [0.426, 1.409, 6.917], [9.052, 2.872, 10.909], [3.821, 6.833, 6.361], [3.861, 0.31, 5.318], [2.532, 10.078, 14.34], [5.068, 9.978, 15.022], [8.003, 7.577, 6.744], [0.567, 2.962, 7.308], [3.082, 6.84, 7.839], [0.036, 3.414, 10.423], [7.867, 2.301, 6.916], [8.279, 9.181, 8.941], [9.19, 0.723, 5.176], [6.716, 6.516, 8.692], [3.444, 5.372, 5.735], [4.472, 10.071, 8.368], [1.948, 3.514, 6.734], [7.572, 10.074, 15.725], [4.11, 10.1, 9.989], [2.856, 9.693, 5.964], [7.348, 7.505, 15.062], [2.844, 7.848, 11.218], [3.528, 5.834, 9.008], [6.672, 8.274, 10.696], [6.43, 0.299, 14.783], [8.104, 3.951, 8.936], [0.556, 2.949, 8.926], [3.469, 4.04, 6.684], [9.42, 1.316, 13.468], [7.447, 10.14, 6.711], [9.493, 8.458, 16.289], [3.962, 9.162, 14.208], [2.079, 10.419, 11.506], [2.91, 6.234, 11.603], [4.253, 5.469, 12.136], [3.98, 4.497, 8.189], [5.157, 0.792, 7.542], [2.5, 5.468, 10.184], [8.66, 10.045, 11.373], [3.32, 9.403, 11.286], [7.414, 4.981, 6.648], [8.238, 8.757, 10.488], [9.234, 7.505, 10.699], [7.347, 6.674, 19.79], [0.862, 6.492, 15.074], [9.07, 9.038, 18.325], [8.961, 5.578, 16.614], [7.086, 2.663, 18.049], [3.332, 7.937, 17.899], [9.348, 5.526, 19.871], [2.453, 5.596, 19.505], [5.151, 6.267, 17.568], [9.168, 2.709, 20.033], [2.149, 9.821, 23.805], [7.415, 5.101, 18.488], [2.147, 3.137, 22.28], [2.069, 3.924, 18.246], [5.646, 8.386, 22.285], [7.083, 6.244, 16.57], [3.897, 6.982, 21.799], [5.658, 3.003, 20.188], [9.148, 9.817, 23.81], [7.396, 9.504, 21.992], [2.146, 1.761, 23.752], [8.123, 10.618, 18.77], [3.187, 4.284, 14.522], [3.899, 0.471, 23.377], [5.586, 4.151, 18.425], [9.25, 4.132, 18.337], [2.147, 7.011, 23.755], [0.397, 9.504, 21.989], [0.4, 6.983, 21.798], [1.002, 0.821, 15.303], [0.397, 4.254, 21.987], [5.647, 3.138, 22.28], [7.398, 0.47, 23.378], [2.145, 4.569, 23.806], [7.395, 6.984, 21.799], [0.474, 5.249, 17.996], [3.896, 1.733, 21.796], [7.398, 5.721, 23.378], [0.4, 1.732, 21.794], [9.147, 3.136, 22.279], [0.477, 7.78, 18.104], [5.648, 4.565, 23.809], [9.111, 8.106, 20.125], [3.897, 5.721, 23.38], [7.398, 1.732, 21.795], [-0.112, 2.463, 14.779], [0.398, 5.72, 23.377], [9.148, 7.008, 23.752], [0.484, 1.563, 19.711], [3.898, 4.255, 21.992], [2.139, 8.157, 20.166], [9.147, 8.386, 22.284], [0.19, 10.262, 18.814], [3.9, 9.507, 21.988], [9.147, 1.756, 23.748], [1.818, 3.378, 16.088], [2.148, 8.387, 22.282], [1.997, 9.374, 18.5], [0.398, 0.471, 23.376], [3.972, 2.293, 12.021], [4.106, 6.982, 19.62], [5.717, 8.061, 20.168], [5.647, 9.815, 23.814], [3.891, 2.998, 18.281], [9.148, 4.567, 23.807], [0.394, 2.724, 18.128], [7.042, 1.429, 19.688], [2.469, 0.576, 19.408], [0.614, 6.543, 19.724], [5.648, 1.755, 23.747], [7.398, 4.255, 21.99], [5.644, 7.006, 23.755], [9.033, 2.889, 16.125], [-0.084, 6.715, 16.566], [6.262, 4.409, 16.267], [1.775, 6.005, 12.696], [2.003, 2.948, 20.137], [7.551, 7.662, 18.033], [2.943, 5.172, 16.602], [1.892, 10.44, 15.408], [9.724, 6.266, 12.918], [3.769, 6.88, 16.439], [5.475, 5.544, 19.935], [2.407, 1.662, 11.574], [3.968, 1.667, 19.783], [6.178, 1.806, 15.196], [2.672, 4.253, 15.6], [7.009, 0.208, 13.27], [5.356, 0.513, 19.527], [0.254, 4.14, 13.93], [2.17, 9.904, 16.516], [4.812, 3.821, 11.752], [7.206, 2.841, 16.169]]}, "run_times": ["melt and quench of 2 cells with the learned potential PET-MAD, 64 runs (165 atoms): 2,053 to 5,381 s each on 4 vCPUs (AMD EPYC, Intel Xeon).", "r²SCAN relaxation, 126 runs (165 atoms): 139 to 1,157 s each on 16 vCPUs (AMD EPYC, Intel Xeon).", "HSE06 single point, 4 runs (165 atoms): 400 to 751 s each on 16 vCPUs (AMD EPYC, Intel Xeon)."]}